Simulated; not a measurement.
{"formula": "Ba0.7Ca1.3CuO3", "space_group": "Immm", "property": "random alloy", "of": {"alloy": "(Ba1-xCax)2CuO3", "x": 0.65}, "method": {"name": "r²SCAN on a special quasirandom cell of 60 atoms, at 0 K and without the entropy of mixing; the gap is HSE06's without spin–orbit coupling, from that cell's highest filled level to its lowest empty one", "program": "The DFT code, and icet 4.0 for the arrangement", "known_error": "In our tests on nine magnetic oxides of copper, HSE06's gap was always wider than the measured one, by 1.4 eV on average."}, "notes": ["The gap is that of one small arrangement, whose outermost levels may lie on a few atoms, so it can differ in a larger cell.", "Without a U, r²SCAN's gap in a compound with moments on an open d shell can be several times too narrow, or missing.", "r²SCAN can choose the wrong magnetic order for an end member, or give one to a crystal that really has none.", "The distances are means over each shared site's 7 nearest atoms.", "The formation energy is relative to bcc Ba, fcc Ca, fcc Cu and O₂ molecules."], "values": {"band_gap_eV": 2.98, "mixing_energy_meV_per_atom": 59.1, "interaction_parameter_eV_per_shared_site": 0.78, "formation_energy_eV_per_atom": -2.279, "net_spin_moment_μB_per_atom": 0.0, "mean_sizes_of_spin_moments_in_atomic_spheres_μB": {"Cu": 0.45}, "density_g_per_cm3": 5.11, "volume_Å3_per_atom": 14.07, "volume_above_vegards_law_percent": 1.1, "mean_nearest_neighbour_distances_Å": {"Ba–O": 2.67, "Ca–O": 2.51}}, "structure": {"cell": {"a": 3.466, "b": 3.904, "c": 12.479}, "sites": [[{"Ba": 0.35, "Ca": 0.65}, "4i", 0, 0, 0.3519], ["Cu", "2a", 0, 0, 0], ["O", "2d", 0.5, 0, 0.5], ["O", "4i", 0, 0, 0.1557]], "relaxed_in": "r²SCAN", "starting_structure": "one between the relaxed Ba2CuO3 and Ca2CuO3, both begun in the structure of Ba2CuO3, which is a calculated one from the Materials Project"}, "ground_state": {"method": "r²SCAN", "program": "dft", "energy_above_hull_meV_per_atom": 67}, "notes_on_the_results": {"notes": ["Among measured and predicted phases the hull is of BaCuO2 (Cmcm), Ca2CuO3 (Immm) and CaO (Fm-3m), and lies 8 meV per atom below the end members in this structure, from which the mixing energy is taken.", "The cell's spins were started in the antiferromagnetic order that was found for Ca2CuO3. No other start was tried, so a lower state may exist, and a real alloy's spins may be disordered. The mixing energy is taken from each end member's own lowest state, which for Ba2CuO3 is antiferromagnetic.", "The structure is the supercell's average, in Ba2CuO3's symmetry, and the atoms lie up to 0.36 Å from its sites. A learned potential took the relaxation's first steps, and DFT finished it."]}, "run_times": {"this_property": ["r²SCAN single point, 7 runs: from 7 s (6 atoms, 120 k-points, spin-polarised) to 41 s (12 atoms, 144 k-points, spin-polarised, light settings) on 4 vCPUs (Intel Xeon), summing to 2.4 min.", "r²SCAN single point, 4 runs (12 atoms, spin-polarised): from 6 s (144 k-points, light settings) to 26 s (200 k-points) on 16 vCPUs (Intel Xeon), summing to 47 s.", "r²SCAN relaxation, 2 runs (6 atoms, 392 k-points): 10 s (5 steps) and 19 s (4 steps) on 4 vCPUs (Intel Xeon).", "r²SCAN relaxation, 2 runs (spin-polarised, 6 steps): 7 s (12 atoms, 90 k-points) and 22 s (6 atoms, 392 k-points) on 16 vCPUs (Intel Xeon).", "r²SCAN relaxation (12 atoms, 90 k-points, spin-polarised, 7 steps): 3.6 min on 16 vCPUs (Intel Xeon).", "r²SCAN single point, 2 runs (12 atoms, 200 k-points, spin-polarised): 56 to 86 s each on 16 vCPUs (Intel Xeon).", "r²SCAN single point with band energies, 2 runs (12 atoms, 200 k-points, spin-polarised): 9 s (bands at 41 k-points) and 18 s (bands at 96 k-points) on 16 vCPUs (Intel Xeon).", "The learned potential PET-MAD, first guess at the structure, which DFT may not use (6 atoms): 13 s on 4 vCPUs (AMD EPYC).", "r²SCAN single point, 12 runs: from 7 s (6 atoms, 392 k-points, light settings) to 19 s (12 atoms, 196 k-points, spin-polarised, light settings) on 4 vCPUs (AMD EPYC), summing to 2.0 min.", "r²SCAN single point, 6 runs (spin-polarised): from 7 s (12 atoms, 200 k-points, light settings) to 2.0 min (60 atoms, 48 k-points) on 16 vCPUs (AMD EPYC), summing to 3.0 min.", "r²SCAN relaxation, 2 runs (6 atoms): 10 s (240 k-points, 6 steps) and 13 s (480 k-points, 5 steps) on 4 vCPUs (AMD EPYC).", "r²SCAN relaxation, 6 runs: from 8 s (6 atoms, 480 k-points, spin-polarised, 6 steps) to 3.2 min (60 atoms, 36 k-points, spin-polarised, 5 steps) on 16 vCPUs (AMD EPYC), summing to 4.0 min.", "r²SCAN single point with band energies, 4 runs (spin-polarised): from 12 s (12 atoms, 288 k-points, bands at 54 k-points) to 7.7 min (60 atoms, 48 k-points, bands at 134 k-points) on 16 vCPUs (AMD EPYC), summing to 14 min.", "The learned potential PET-OMat, relaxations of the shaken end members, with the choice of their supercell (60 atoms): 30 s on 4 vCPUs (AMD EPYC).", "icet and the learned potential PET-OMat, search for a special quasirandom structure, and its relaxation to start DFT from (60 atoms): 42 s on 4 vCPUs (AMD EPYC).", "HSE06 single point with band energies (60 atoms, 8 k-points, bands at 3 k-points, spin-polarised): 3.0 min on 32 vCPUs (AMD EPYC).", "Together these used 9.6 vCPU-hours.", "Its runs, timed or not, include those on its pure end members."]}}